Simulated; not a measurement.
{"formula": "Sr2Mg2Zn", "space_group": "C2/c", "property": "orbital make-up of the electronic states", "method": {"name": "r²SCAN, with Löwdin's projections of the states", "program": "our DFT code", "known_error": "In our tests on 61 crystals, our DFT code and VASP agreed within 0.05 eV on a centre and 1 point on a share nine times in ten, but another choice of orbitals often changes a share by 10 to 60% of itself, and typically moves a centre by 0.1 eV, or by 0.3 for an early metal's d and 0.7 for a metal's p."}, "notes": ["Our DFT code projects the states on free atoms' orbitals, made orthogonal by Löwdin's method, and our own script averages over energy, so counts and shares are approximate.", "A shell's centre is the mean energy of the middle 80% of its filled states, over all its element's atoms, and its marks are the means around their 10% and 90% points. Its count includes its share of the bonds, so a formally empty shell has one too.", "In our tests against measurement (in arXiv:1505.05245 and arXiv:2007.11150), r²SCAN put the d states of Zn and Cd 1.6 to 3.2 eV too high.", "Energies are from the Fermi level, and states are counted down to −17 eV. A shell may have gaps between its marks, so its centre is a mean and needn't be a level. Weight in a distant band can pull a mark far out, and the centre too.", "Densities of states are of both spins, and are converged to about 5%, except beside narrow peaks and in dips. Those at the Fermi level are averaged over about 0.1 eV, so beside a steep edge they take in its tail.", "The empty d shell of Sr is projected on for the shares, and not for the counts.", "The d shell of Sr is wide enough to take in part of the neighbours' states, so its weight at the Fermi level can be too high."], "caution": "Some of these results are doubtful; see the notes after them.", "structure": {"cell": {"a": 11.757, "b": 7.173, "c": 7.921, "beta": 109.02}, "sites": [["Sr", "8f", 0.1634, 0.0845, 0.1431], ["Mg", "8f", 0.0894, 0.3843, 0.456], ["Zn", "4e", 0, 0.7126, 0.25]], "relaxed_in": "r²SCAN", "starting_structure": "a calculated one from the Alexandria database"}, "values": {"filled_shells": {"Zn 3d": {"electrons_per_atom": 10.0, "centre_eV": -7.15, "lower_mark_eV": -7.2, "upper_mark_eV": -7.1}}, "states_at_the_fermi_level_per_eV_per_atom": 0.7, "mean_states_per_eV_per_atom_in_ranges_from_the_fermi_level": {"−1.5 to 0 eV": 0.54, "−0.3 to 0 eV": 0.73, "0 to 0.3 eV": 0.69, "0 to 1.5 eV": 0.7}, "shares_at_the_fermi_level_percent": {"Sr 4d": 56, "the rest": 44}, "states_at_the_fermi_level_per_eV_per_atom_of_its_element": {"Sr 4d": 0.99, "Zn 3d": 0.005}}, "ground_state": {"method": "r²SCAN", "program": "our DFT code", "energy_above_hull_meV_per_atom": 57, "magnetic_order": "none"}, "notes_on_the_results": {"notes": ["Within 1.5 eV of the Fermi level the density of states, per eV and atom and averaged over about 0.1 eV, is highest (0.86) at +1.10 eV. Within 1.5 eV of the Fermi level it is lowest (0.31) at −1.45 eV.", "The rest of the states lies in shells that aren't named, such as most elements' outer s, or in no orbital, as between the atoms. At the Fermi level it is so large that the named shells are a poor description. Most metals' empty p shells aren't projected on, so their neighbours' counts and shares take in part of that weight."]}, "run_times": {"this_property": ["Our DFT code, r²SCAN single point with density of states, 2 runs (10 atoms, 180 k-points, 1,089-point k-mesh for the density of states): 38 to 48 s each on 16 vCPUs (AMD EPYC).", "Of these, the runs added for the analysis of the shells (methods run: r²SCAN) used 13 vCPU-minutes.", "Of these, the runs added for the analysis of the Fermi level (methods run: r²SCAN) used 10 vCPU-minutes.", "A calculation may also rest on runs that weren't added for it."]}}